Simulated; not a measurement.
{"formula": "SrMgAg4Sn2", "space_group": "R-3m", "property": "Bader charges", "method": {"name": "r²SCAN, with Bader's analysis of the density", "program": "our DFT code", "known_error": "In our tests on over 100 crystals, our DFT code's and VASP's mean charges of an element differed by 0.01 e in the median, and by about 0.3 e at most, in perchlorates, where our DFT code's match a calculation with all the electrons."}, "notes": ["Sites are numbered by element in the order of the structure's list, and are given only where an element's atoms differ by 0.05 e or more.", "A Bader charge is not an oxidation state: in a salt it's usually smaller, and in an alloy it also counts how the atoms share the space.", "Our own script averages the atoms' charges, and gives any maximum of the density on a bond between two like atoms of a non-metal or metalloid to those atoms.", "Electrons between the atoms, as in an electride, count as an atom's unless the density has a maximum there.", "The values leave out spin–orbit coupling."], "values": {"mean_charges_e": {"Sr": 1.4, "Mg": 1.57, "Ag": -0.64, "Sn": -0.2}, "charges_of_unlike_sites_e": {"Ag1": -0.55, "Ag2": -0.74}, "mean_basin_volumes_Å3": {"Sr": 20.2, "Mg": 6.2, "Ag": 24.5, "Sn": 27.4}}, "structure": {"cell": {"a": 4.754, "c": 27.508}, "sites": [["Sr", "3a", 0, 0, 0], ["Mg", "3b", 0, 0, 0.5], ["Ag", "6c", 0, 0, 0.1389], ["Ag", "6c", 0, 0, 0.4029], ["Sn", "6c", 0, 0, 0.2475]], "relaxed_in": "r²SCAN", "starting_structure": "a calculated one from the Alexandria database"}, "ground_state": {"method": "r²SCAN", "program": "our DFT code", "energy_above_hull_meV_per_atom": 92, "magnetic_order": "none"}, "run_times": {"this_property": ["Our DFT code, r²SCAN single point with Bader charges (8 atoms, 578 k-points): 21 s on 4 vCPUs (AMD EPYC)."]}}